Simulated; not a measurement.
{"formula": "SnGe2O6", "space_group": "C2/c", "property": "surface energy and band edges", "of": {"face": "(1 1 -1)", "termination": "O, with Ge at 0.40 Å beneath it as cut"}, "method": {"name": "r²SCAN on a slab, with HSE06 for the band edges that are marked so", "program": "dft", "known_error": "In our tests on ten faces, ionisation energies were on average 0.4 eV off in HSE06 and 0.8 in r²SCAN, and up to 1.1 and 1.7 too low (MgO), and seven faces' affinities 0.3 and 0.4 eV off on average, and up to 0.9 and 1.2; the surface energy is untested."}, "notes": ["The cut parts groups that share a corner in the crystal, and leaves the bridging O on only one of them. Such a face may bond again in a way that wasn't found, and lie much lower.", "The band edges are the crystal's own, and leave out the face's states in the gap.", "The cut breaks 3.9 Ge–O (1.73 Å) and 3.9 Sn–O (2.13 Å) bonds per nm², for the two new faces together.", "The slab is bare and stoichiometric. A learned potential (PET-OMat) chose its cut and starting positions, from which r²SCAN relaxed it, with its middle held. A reconstruction may have been missed.", "The values leave out spin–orbit coupling.", "The remaining notes are on the crystal's structure and ground state.", "The gap in r²SCAN is typically 20 to 30% too narrow, by our tests."], "caution": "Some of these results are doubtful; see the notes after them.", "values": {"surface_energy_J_per_m2": 0.91, "ionisation_energy_eV": 8.92, "electron_affinity_eV": 5.86, "ionisation_energy_hse06_eV": 9.83, "electron_affinity_hse06_eV": 5.61, "gap_at_face_eV": 2.21, "filled_surface_states_above_valence_top_eV": 0.85, "tensile_surface_stress_averaged_over_directions_N_per_m": -0.5, "outer_atoms_move_out_from_slab_middle_A": {"O": -0.07}}, "structure": {"cell": {"a": 9.994, "b": 9.06, "c": 5.605, "beta": 109.53}, "sites": [["Sn", "4e", 0, 0.1014, 0.25], ["Ge", "8f", 0.1979, 0.4127, 0.2429], ["O", "8f", 0.1125, 0.07, 0.6367], ["O", "8f", 0.1306, 0.4908, 0.4617], ["O", "8f", 0.1507, 0.2291, 0.2036]], "relaxed_in": "r²SCAN", "starting_structure": "a calculated one from the Materials Project", "slab": {"atoms": 90, "thickness_A": 23.3, "surface_cell": {"a": 6.74, "b": 7.63, "gamma": 95.5}}}, "ground_state": {"method": "r²SCAN", "program": "dft", "energy_above_hull_meV_per_atom": 78, "magnetic_order": "none"}, "notes_on_the_results": {"notes": ["Relaxing forms new Ge–O bonds of 1.86 Å in place of severed ones.", "It moves Ge atoms by up to 1.2 Å, so the values are of a face that has rearranged, and may no longer end as it was cut."]}, "run_times": {"this_property": ["The learned potential PET-OMat, first guess at the structure, which DFT may not use (18 atoms): 9 s on 4 vCPUs (Intel Xeon).", "The learned potential PET-OMat, screening and relaxations of candidate slabs, 4 runs: from 2.0 min (at most 128 atoms, 1 face) to 7.7 min (at most 128 atoms, 13 faces) on 16 vCPUs, summing to 20 min.", "r²SCAN single point, 7 runs (cell with vacuum): from 16 s (54 atoms, 9 k-points) to 1.9 min (90 atoms, 12 k-points) on 16 vCPUs (Intel Xeon), summing to 5.2 min.", "r²SCAN single point, 6 runs: from 9 s (18 atoms, 72 k-points) to 65 s (54 atoms, 12 k-points, cell with vacuum) on 4 vCPUs, summing to 2.8 min.", "r²SCAN relaxation in a fixed cell, 2 runs (cell with vacuum, 7 steps): 56 s (36 atoms, 9 k-points) and 83 s (54 atoms, 6 k-points) on 4 vCPUs (Intel Xeon 6975P-C).", "r²SCAN relaxation in a fixed cell, 4 runs (cell with vacuum): from 25 s (54 atoms, 9 k-points, 7 steps) to 80 s (90 atoms, 9 k-points, 8 steps) on 16 vCPUs (Intel Xeon), summing to 3.3 min.", "r²SCAN single point with band energies, 3 runs (cell with vacuum): from 67 s (54 atoms, 12 k-points, bands at 29 k-points) to 1.8 min (90 atoms, 12 k-points, bands at 18 k-points) on 16 vCPUs (Intel Xeon), summing to 4.5 min.", "r²SCAN single point with band energies, 2 runs (18 atoms, bands at 1 k-point): 12 s (24 k-points) and 13 s (36 k-points) on 4 vCPUs (Intel Xeon).", "HSE06 single point (18 atoms, 24 k-points): 13 s on 16 vCPUs (Intel Xeon).", "HSE06 single point, 3 runs (cell with vacuum): from 31 s (36 atoms, 6 k-points) to 2.4 min (54 atoms, 6 k-points) on 16 vCPUs (Intel Xeon), summing to 3.8 min.", "Together these used 10 vCPU-hours.", "These runs were for 3 cuts of its faces together."]}}